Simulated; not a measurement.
{"formula": "U2Co3Ge", "space_group": "P6_3/mmc", "property": "orbital make-up of the electronic states", "method": {"name": "r²SCAN, with Löwdin's projections of the states", "program": "our DFT code", "known_error": "In our tests on 61 crystals, our DFT code and VASP agreed within 0.05 eV on a centre and 1 point on a share nine times in ten, but another choice of orbitals often changes a share by 10 to 60% of itself, and typically moves a centre by 0.1 eV, or by 0.3 for an early metal's d and 0.7 for a metal's p."}, "notes": ["Our DFT code projects the states on free atoms' orbitals, made orthogonal by Löwdin's method, and our own script averages over energy, so counts and shares are approximate.", "A shell's centre is the mean energy of the middle 80% of its filled states, over all its element's atoms, and its marks are the means around their 10% and 90% points. Its count includes its share of the bonds, so a formally empty shell has one too.", "Energies are from the Fermi level, and states are counted down to −12 eV, or −17 for U 6d, Ge 4s and Ge 4p. A shell may have gaps between its marks, so its centre is a mean and needn't be a level. Weight in a distant band can pull a mark far out, and the centre too.", "In reality the 5f states of U are much changed by spin–orbit coupling and by correlation, which are left out, so their figures are only a rough guide.", "Densities of states are of both spins, and are converged to about 5%, except beside narrow peaks and in dips. Those at the Fermi level are averaged over about 0.1 eV, so beside a steep edge they take in its tail.", "The rest of the states lies in shells that aren't named, such as most elements' outer s, or in no orbital, as between the atoms. Most metals' empty p shells aren't projected on, so their neighbours' counts and shares take in part of that weight.", "The d shell of U is wide enough to take in part of the neighbours' states, so its weight in the filled states and at the Fermi level can be too high.", "The remaining notes are on the crystal's structure and ground state.", "A partly filled 5f shell has several states in r²SCAN, and a calculation can end in one that is up to 0.1 eV per atom above the lowest, with another gap and another ranking of the magnetic orders. In our tests, r²SCAN's volumes for metals with moments on uranium ran from 4% too small to 7% too large.", "DFT can miss strong correlation in the 5f bands of uranium, so the real states at the Fermi level may be quite different.", "r²SCAN can give a metal moments that are too large, or that the real one lacks, and can choose the wrong order."], "caution": "The crystal's structure or ground state is in some doubt; see the notes after the results.", "structure": {"cell": {"a": 5.196, "c": 7.469}, "sites": [["U", "4f", "1/3", "2/3", 0.0751], ["Co", "6h", 0.8289, 0.6578, 0.25], ["Ge", "2a", 0, 0, 0]], "relaxed_in": "r²SCAN", "starting_structure": "a calculated one from the Materials Project"}, "values": {"filled_shells": {"U 6d": {"electrons_per_atom": 3.1, "centre_eV": -2.92, "lower_mark_eV": -6.2, "upper_mark_eV": -0.8}, "U 5f": {"electrons_per_atom": 2.9, "centre_eV": -1.13, "lower_mark_eV": -2.9, "upper_mark_eV": -0.2}, "Co 3d": {"electrons_per_atom": 7.8, "centre_eV": -1.96, "lower_mark_eV": -3.6, "upper_mark_eV": -0.7}, "Ge 4s": {"electrons_per_atom": 1.2, "centre_eV": -9.6, "lower_mark_eV": -10.4, "upper_mark_eV": -5.1}, "Ge 4p": {"electrons_per_atom": 2.7, "centre_eV": -3.8, "lower_mark_eV": -5.9, "upper_mark_eV": -1.0}}, "states_at_the_fermi_level_per_eV_per_atom": 0.99, "mean_states_per_eV_per_atom_in_ranges_from_the_fermi_level": {"−1.5 to 0 eV": 1.57, "−0.3 to 0 eV": 0.97, "0 to 0.3 eV": 0.87, "0 to 1.5 eV": 1.87}, "shares_at_the_fermi_level_percent": {"U 5f": 58, "Co 3d": 25, "U 6d": 9, "Ge 4p": 3, "the rest": 4}, "states_at_the_fermi_level_per_eV_per_atom_of_its_element": {"U 6d": 0.28, "U 5f": 1.72, "Co 3d": 0.49, "Ge 4s": 0.014, "Ge 4p": 0.2}}, "ground_state": {"method": "r²SCAN", "program": "our DFT code", "energy_above_hull_meV_per_atom": 0, "magnetic_order": "antiferromagnetic", "kind_of_order_is_decided_in_this_method": false}, "notes_on_the_results": {"notes": ["Within 1.5 eV of the Fermi level the density of states, per eV and atom and averaged over about 0.1 eV, is highest (2.84) at +1.45 eV. Within 1.5 eV of the Fermi level it is lowest (0.73) at +0.30 eV.", "The remaining notes are on the crystal's structure and ground state.", "The ground state's moments on uranium are the spins alone, without the orbital moments that spin–orbit coupling brings. The real moments on uranium, and their order, may be quite different, and in many such metals they vanish.", "The magnetic order is undecided, since the lowest states are too close to rank with confidence.", "Against the structure on which the magnetic orders were first compared, the lowest one's relaxation strains the crystal by up to 1.1% and shifts atoms by up to 0.08 Å."]}, "run_times": {"this_property": ["Our DFT code, r²SCAN single point with density of states (12 atoms, 320 k-points, 2,025-point k-mesh for the density of states, spin-polarised): 99 s on 16 vCPUs (AMD EPYC)."]}}